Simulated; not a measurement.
{"material": "amorphous Sr₄₂Si₃₇Al₂₁ oxynitride with 37% N", "family": "silicate, aluminate and oxynitride glasses", "design": {"Al": 21, "Mg": 0, "Sr": 42, "La": 0, "Y": 0, "Sc": 0, "Ta": 0, "Ti": 0, "nitrogen": 37}, "nominal_atomic_percent": {"Sr": 18.71, "Si": 16.48, "Al": 9.36, "O": 34.93, "N": 20.52}, "method": "A learned potential (a NEP fitted to r²SCAN) cooled 15 melts of about 401 atoms from 3681 K at 7 K/ps in LAMMPS. Its dynamics became unstable in 1 more. Anions were kept from pairing in the melts, and any percentage of N in the name is of the anions. The densities and neighbours are the potential's, at 300 K, over the 15 that stayed amorphous. The mean coordination counts the anions around a cation, which lie within 2.4 Å of Al, 2.1 Å of Si and 3.3 Å of Sr, or 0.1 Å more for nitrogen. The neighbours are counted in the same way. The rest are means over small cells, which the potential quenched faster. r²SCAN in the DFT code relaxed the atoms without spin, in a cell whose volume the potential had set, and HSE06 was run on the result. A gap lies between a cell's highest filled and lowest empty levels at Γ, so tail and defect states count. The formation energy is from the elements' crystals and O₂ and N₂ molecules, with no correction. The quench is many orders of magnitude faster than any real melt's, and the glass has no hydrogen or pores, so a deposited film may be denser or lighter. This composition may crystallise, unmix or lose nitrogen when it is really melted.", "check_against_measurements": {"summary": "This method's density was compared with 56 measurements on bulk silicate, aluminate and oxynitride glasses, of which 23 were new after the potential's last refit. It was 4% low on average and 11% low at worst, in the only glass with Ta, and a change between two glasses was off by 3.7% (root mean square). Only one glass had Ti, and every one with nitrogen also had Mg, Sr, Sc, Y or La. The number density is the same quantity over the known mean mass, so it has the same errors. No deposited film was compared, and nor was any gap, formation energy or coordination number.", "properties": {"density": {"bar": "met", "least_change_taken_as_resolved": "8%"}, "number density": {"bar": "met", "least_change_taken_as_resolved": "8%"}}}, "density_g_per_cm3": {"mean": 3.628, "standard_error": 0.009}, "atoms_per_nm3": {"mean": 68.239, "standard_error": 0.163}, "mean_coordination": {"mean": 5.133, "standard_error": 0.014}, "formation_energy_ev_per_atom": {"mean": -2.402, "standard_error": 0.011}, "r2scan_gap_ev": {"mean": 2.72, "standard_error": 0.084}, "hse06_gap_ev": {"mean": 3.556, "standard_error": 0.081}, "each_glass_density_g_per_cm3": [3.565, 3.659, 3.588, 3.614, 3.664, 3.642, 3.586, 3.645, 3.62, 3.661, 3.682, 3.609, 3.598, 3.639, 3.644], "neighbours": {"Al": {"O": {"number": 2.316, "distance_angstrom": 1.797}, "N": {"number": 1.725, "distance_angstrom": 1.876}}, "Si": {"O": {"number": 1.905, "distance_angstrom": 1.667}, "N": {"number": 2.093, "distance_angstrom": 1.729}}, "Sr": {"O": {"number": 4.555, "distance_angstrom": 2.661}, "N": {"number": 2.124, "distance_angstrom": 2.824}}}, "small_cells": {"asked": 6, "relaxed": 6, "with_hse06": 6, "whose_relaxation_ended_early": 0, "with_crystalline_order": 0}, "run_times": ["a learned potential's quench at 7 K/ps in LAMMPS, 4 melts to a run, 4 runs (399 to 402 atoms): 4,358 to 4,685 s each on 4 vCPUs (AMD EPYC).", "a learned potential's quench of 6 small cells in LAMMPS (81 atoms): 275 s on 4 vCPUs (AMD EPYC).", "r²SCAN relaxation, 6 runs (78 to 81 atoms): 32 to 130 s each on 16 vCPUs (AMD EPYC).", "r²SCAN single point, 6 runs (78 to 81 atoms): 7 to 10 s each on 16 vCPUs (AMD EPYC, Intel Xeon).", "HSE06 single point, 6 runs (78 to 81 atoms): 16 to 53 s each on 16 vCPUs (AMD EPYC, Intel Xeon)."]}